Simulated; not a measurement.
{"formula": "Ba2(CN2)F2", "space_group": "P-3m1", "property": "quasiparticle band gap", "method": {"name": "G₀W₀ from r²SCAN, without phonons or spin–orbit coupling, but for the values that name the coupling", "program": "dft", "known_error": "In our tests on 44 semiconductors without heavy atoms, none an oxide, G₀W₀ from r²SCAN missed the measured band gap by 0.15 eV on average, and was more often too wide."}, "notes": ["For the gap with spin–orbit coupling, each band edge is moved as the coupling moves it in r²SCAN.", "Excitons absorb light below this gap: in our calculations on halides by 0.1 eV in a network with a narrow gap, as in PbI₂, and by 0.5 to 2.3 eV where the gap is wide or the complexes are separate, as in NaCl, LiF and Cs₂TiBr₆.", "The DFT code gives the quasiparticle levels, and our own scripts extrapolate them in plane waves and k-points and interpolate them onto a denser mesh of k-points."], "caution": "Some of these results are doubtful; see the notes after them.", "values": {"band_gap_eV": 5.89, "gap_type": "indirect, but nearly direct", "valence_top_at": "M", "conduction_bottom_at": "Γ", "least_direct_gap_eV": 5.97, "least_direct_gap_at": "Γ", "numerical_error_eV": 0.08, "quasiparticle_weight_at_valence_top": 0.8, "quasiparticle_weight_at_conduction_bottom": 0.87, "gap_between_the_same_states_in_r²SCAN_eV": 3.85, "gap_between_the_same_states_with_bare_exchange_eV": 10.8, "band_gap_with_spin_orbit_eV": 5.88, "least_direct_gap_with_spin_orbit_eV": 5.95}, "structure": {"cell": {"a": 4.349, "c": 8.614}, "sites": [["Ba", "2d", "1/3", "2/3", 0.2908], ["C", "1a", 0, 0, 0], ["N", "2c", 0, 0, 0.143], ["F", "2d", "1/3", "2/3", 0.5984]], "relaxed_in": "r²SCAN", "starting_structure": "a calculated one, made by putting other elements into a structure from the Materials Project or the Crystallography Open Database and relaxing it with the learned potential PET-OMat"}, "ground_state": {"method": "r²SCAN", "program": "dft", "energy_above_hull_meV_per_atom": 6, "band_gap_eV": 3.83, "magnetic_order": "none"}, "notes_on_the_results": {"notes": ["In r²SCAN the valence-band top is at L, where G₀W₀'s band is too near its own top to tell which is higher.", "On 36 k-points, with the screening and the empty bands cut off at 100 eV, G₀W₀'s gap is an unconverged 5.40 eV. Extrapolating the mesh, from 24 and 36 points, changes that by −0.03 eV. Extrapolating the basis, by runs with harder PAW files and cutoffs of up to 260 eV on a coarser mesh, and by a remainder that is fitted to higher cutoffs in small cells, changes it by +0.53 eV. The numerical error is about ±0.08 eV, mostly from the basis.", "Spin–orbit coupling changes r²SCAN's gap by under 0.02 eV."]}, "run_times": {"this_property": ["G₀W₀@r²SCAN quasiparticle energies with their ground state, 6 runs (7 atoms): from 9 s (4 k-points, 344 bands, 100 eV screening cutoff) to 37 s (4 k-points, 1,367 bands, 260 eV screening cutoff) on 4 vCPUs (Intel Xeon), summing to 2.1 min.", "r²SCAN single point with band energies (7 atoms, 81 k-points, bands at 7 k-points): 7 s on 4 vCPUs (Intel Xeon).", "r²SCAN+SOC single point with band energies (7 atoms, 81 k-points, with a search for the band edges over many further k-points): 5 s on 16 vCPUs (Intel Xeon).", "Together these used 10 vCPU-minutes."]}}